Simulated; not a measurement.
{"formula": "Ag4Sn2Te5", "space_group": "R-3m", "property": "optical response and colour of a metal", "method": {"name": "r²SCAN+rVV10", "program": "dft", "known_error": "In our tests on 21 metals, its reflectance near 633 nm missed the measured one by 4 percentage points in the median, but by 19 to 28 in copper, TiN and AuAl₂, and in an earlier test by 38 in VN."}, "notes": ["The spectrum is that of independent particles, without local fields or spin–orbit coupling. The free electrons' damping isn't calculated, but taken as 0.1 eV. The transitions between bands are smeared by 0.1 eV, and their lifetimes, which would smooth peaks and dips, are left out.", "A reflectance is a flat surface's at normal incidence, and the colour is that of its mirror reflection in daylight. They and ε are means over polarisations. The film is free-standing and has that mean ε, and the sunlight is AM1.5G. The sphere is far smaller than the wavelength, and a value for a range is a mean over photon energy.", "r²SCAN+rVV10 puts the filled d bands of Ag too high, so any transitions from them begin too low, in a true metal by some tenths of an eV.", "The lowest plasmon is taken as the first energy at which ε₁ rises through zero with an ε₂ under 2, or under 5 if that zero is sharp. The strongest peak of energy loss can lie far higher. Over 8 eV ε₁ often grazes zero, so the plasmon can be many eV wide, and another zero could have counted. Its energy hasn't been tested against measurement."], "structure": {"cell": {"a": 4.379, "c": 57.827}, "sites": [["Ag", "6c", 0, 0, 0.0856], ["Ag", "6c", 0, 0, 0.1815], ["Sn", "6c", 0, 0, 0.3656], ["Te", "3a", 0, 0, 0], ["Te", "6c", 0, 0, 0.1322], ["Te", "6c", 0, 0, 0.2695]], "relaxed_in": "r²SCAN+rVV10", "starting_structure": "a calculated one from the Alexandria database"}, "values": {"unscreened_plasma_energy_of_free_electrons_eV": 2.5, "least_unscreened_plasma_energy_over_polarisations_eV": 1.58, "polarisation_of_plasmon_and_onset": "across c", "lowest_plasmon_eV": 13.44, "interband_onset_eV": null, "reflectance_percent": {"450 nm": 55, "550 nm": 51, "633 nm": 49, "650 nm": 49}, "permittivity_at_633_nm": {"ε1": 11, "ε2": 19}, "interband_ε2": {"0.5 eV": 36, "0.75 eV": 22, "1 eV": 13, "1.25 eV": 10, "1.5 eV": 9.5, "2 eV": 19, "3 eV": 15, "5 eV": 5.7}, "colour_CIELAB": {"L*": 77, "a*": -1, "b*": -4, "C*": 5}, "sunlight_absorbed_by_an_opaque_piece_percent": 51, "daylight_through_a_10_nm_film_percent": 21, "width_of_hyperbolic_range_eV": 0.0, "absorption_of_a_small_sphere_in_water_um2_per_um3": {"400 to 700 nm": 12, "700 to 1350 nm": 5.4}, "mean_interband_ε2_from_800_to_2500_nm": 17}, "ground_state": {"method": "r²SCAN+rVV10", "program": "dft", "energy_above_hull_meV_per_atom": 87, "magnetic_order": "none"}, "notes_on_the_results": {"notes": ["The free electrons' plasma energy is 2.50 eV (2.8 across c and 1.6 along c). The plasmon is given for light polarised across c, where the crystal conducts best. That polarisation's ε₁ first rises through zero at 1.01 eV, but with an ε₂ of 14 that is too damped to count as a plasmon. The lowest zero that is sharp, or has little loss, is the plasmon at 13.44 eV.", "Up to 8 eV, the mean ε₂ of the transitions between bands has local peaks of 23 at 2.4 eV and 6.5 at 5.2 eV. For light polarised across c, the ε₂ of the transitions between bands is already over 1 at 0.3 eV, the lowest energy that is looked at, so no onset is given. A clear window, in which it stays under 1 just above the plasmon, is looked for only where the plasmon lies under 5 eV.", "Between 0.5 and 5 eV, a small sphere of it in water absorbs with its most prominent peak at 4.20 eV, where its cross-section for each volume is 80 μm² per μm³ and ε is −3.6 + 5.6i for the polarisation that absorbs most. The sphere's plasmon needs ε₁ near −3.5 and a small ε₂.", "From 4.41 eV to 5.64 eV, ε₁ is negative for one polarisation and positive for another, and that is the widest of several such stretches. But to count as hyperbolic it has to be larger in size than ε₂ in both, and no such range is 0.05 eV wide. Within that stretch it comes nearest at 4.77 eV, where ε is 1.4 + 4.6i across c and −1.8 + 5.8i along c."]}, "run_times": {"this_property": ["r²SCAN+rVV10 single point with independent-particle optics (11 atoms, 200 k-points, 180 bands, k·p interpolation between the k-points): 2.8 min on 4 vCPUs (AMD EPYC)."]}}